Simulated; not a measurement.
{"material": "amorphous SiO₂/largely crystalline HfO₂ with an oxide layer of 75% W and 25% Yb", "family": "dipole layers between amorphous silica and largely crystalline hafnia", "design": {"dopant": "W", "codopant": "Yb", "share": 25}, "added_cations_1e14_per_cm2": {"W": 5.44, "Yb": 1.81}, "method": "Learned potentials made this structure. NEP89 quenched the two films, and PET-MAD relaxed them, and then, with every mass set to 25 u, melted the middle of the stack at 5000 K, held it at 3200 K for 4.5 ps, cooled it to 1400 K in 9 ps and then to 100 K, and relaxed it. r²SCAN in VASP at 420 eV (PAW, Γ point, dipole correction) then relaxed it for up to 12 steps, towards 0.12 eV/Å. Atoms tagged 0 stayed where the potentials put them, and those tagged 2 moved as one body. A threshold shift is the vacuum step of a blank, which is the same stack with a layer of HfO₂, less this stack's. The learned potential is poor for open 4f shells, so it melted Lu in place of Yb, and only the DFT relaxation tells the two apart. There Yb is trivalent, with its 4f electrons held in the core, so their levels are left out of the gap. Our DFT code has no PAW file of Eu, Gd or Yb with 4f in the core, so VASP calculated these cells. The undoped ones are our DFT code's.", "check_against_measurements": "This method missed its check: for six elements, differences between mean shifts were 0.32 V off, where 0.25 was allowed and predicting no change gives 0.44. That supports a large change's direction, and not its size. The other quantities are unchecked. No measured shift was compared for W. No measured shift was compared for Yb.", "limits": "There is no silicon channel, gate metal or fixed charge, and the layer was put at the interface by hand. The potentials have no explicit long-range electrostatics. PET-MAD's energies favour large dipoles more than r²SCAN's do, so it probably exaggerates differences between layers. The slab's free faces can set its gap. The melt's height is fixed by an assumed volume for each oxide, which the added thickness mostly repeats.", "note": "This is one small glass. Its step scatters from glass to glass by 0.6 to 1.2 V, depending on the layer, so only the mean of many is a prediction. A state's shares are of its weight inside VASP's PAW spheres, and another division would give other shares.", "zero_of_the_shifts": "The blank only adds HfO₂ to HfO₂, which should shift nothing, yet its vacuum step lies 0.26 ± 0.05 V from that of the stack with no layer, for an unknown cause. So the zero of these shifts is unsure by about that much, and those from the blank were mostly more negative than the measured ones. This layer's mean shift is negative from the blank and positive from the stack with no layer, so the calculation doesn't show which way it moves a threshold.", "threshold_shift_of_all_cells_V": {"mean": -0.183, "standard_error": 0.09, "cells": 126, "mean_from_the_stack_with_no_layer": 0.083}, "r2SCAN": {"vacuum_step_hafnia_less_silica_eV": -1.528, "slab_gap_eV": 2.473, "highest_filled_state_shares": {"O": 0.85, "Si": 0.0, "Hf": 0.14, "W": 0.0, "Yb": 0.0}, "lowest_empty_state_shares": {"O": 0.22, "Si": 0.0, "Hf": 0.04, "W": 0.73, "Yb": 0.01}, "threshold_shift_V": -0.334, "largest_force_left_eV_per_angstrom": 0.675, "dopants": {"W": {"effective_coordination_number": 4.54, "oxygen_bond_angstrom": 1.851, "share_of_its_oxygens_on_Si": 0.0, "share_of_its_oxygens_on_Hf": 0.65}, "Yb": {"effective_coordination_number": 5.65, "oxygen_bond_angstrom": 2.224, "share_of_its_oxygens_on_Si": 0.1, "share_of_its_oxygens_on_Hf": 0.6}}, "Si_O_Si_bridges": 45, "oxygens_on_one_Si": 6, "O_O_bonds": 0}, "structure_from_the_learned_potentials": {"cell_angstrom": [10.5, 10.5, 30.0], "elements": "O O O O Si O Si O O O O O Si O O Si Si Si O Si Si O O O Si O Si O O Si O O O Si O O O O O Si Si O O Si O O O O O Si Si O O O O O O Si Si O Si O O O Si Si O O Si O O Si O Hf Hf O O O O O O O O O O O O Hf O O Hf Hf O O O Hf Hf O O Hf O Hf Hf O Hf Hf Hf Hf O O Hf O Hf O O O O O O O O O O Hf O O O O Hf Hf Hf Hf O O O O Hf O Hf O O Hf O O O O O O O O W O W O W O O O O O Yb O O O O W Yb O O W W O O", "tags": "01001111001000010100011011110001001000001110110010001011111100011010110121211222221112211222122211121112112111222212111121112122211212222221211111111111111111111111111111111", "positions_angstrom": [[7.958, 3.794, 7.51], [6.082, 8.52, 9.94], [5.118, 6.359, 5.21], [9.864, 5.05, 5.959], [2.894, 9.741, 9.363], [0.749, 2.81, 9.576], [3.154, 4.518, 11.018], [6.254, 10.264, 11.916], [9.252, 0.925, 7.661], [0.346, 1.408, 5.528], [4.553, 3.892, 11.51], [6.62, 9.999, 7.524], [1.799, 3.466, 8.472], [5.679, 4.941, 7.298], [5.818, 0.955, 5.351], [0.377, 7.679, 12.0], [1.825, 1.175, 6.206], [5.983, 8.714, 11.555], [1.164, 7.209, 6.416], [4.845, 2.131, 5.901], [5.746, 4.946, 5.666], [6.337, 3.697, 9.551], [6.64, 2.36, 11.692], [1.703, 10.051, 6.211], [0.89, 1.331, 10.23], [4.686, 8.026, 12.301], [7.865, 6.316, 11.84], [6.822, 5.11, 11.668], [5.318, 7.782, 7.539], [0.31, 5.913, 6.99], [3.46, 8.271, 5.865], [2.031, 4.103, 12.102], [8.858, 8.914, 8.69], [5.643, 9.071, 8.473], [3.085, 8.798, 10.602], [2.117, 8.838, 8.29], [7.311, 4.863, 5.201], [4.976, 3.59, 5.149], [1.847, 2.175, 7.494], [2.095, 8.552, 6.691], [9.472, 7.511, 9.353], [9.878, 8.485, 12.981], [7.72, 0.603, 9.895], [9.296, 1.217, 6.032], [8.467, 6.181, 13.355], [2.99, 3.988, 9.456], [4.357, 10.012, 8.79], [9.771, 6.56, 8.016], [8.501, 6.621, 10.349], [6.4, 3.652, 7.982], [5.002, 7.804, 5.939], [8.697, 2.614, 5.455], [0.174, 7.99, 10.38], [8.28, 0.032, 5.482], [10.28, 0.252, 9.82], [8.629, 0.887, 12.404], [3.287, 6.152, 10.998], [8.95, 0.025, 8.97], [7.308, 0.922, 11.446], [1.915, 7.837, 12.564], [6.719, 10.214, 5.886], [3.318, 1.574, 5.628], [5.481, 2.404, 7.411], [0.715, 1.394, 11.829], [9.866, 1.938, 12.558], [8.514, 4.124, 6.013], [2.3, 0.661, 9.806], [6.064, 8.851, 5.262], [6.1, 3.77, 11.129], [7.231, 7.851, 12.166], [1.253, 4.799, 7.723], [3.229, 7.625, 11.649], [6.301, 2.393, 23.027], [6.927, 9.362, 20.838], [7.766, 2.391, 24.42], [5.469, 9.419, 19.311], [1.033, 4.063, 20.983], [1.048, 5.894, 23.03], [1.048, 9.398, 23.027], [1.051, 2.396, 23.037], [9.024, 9.406, 22.829], [3.812, 7.647, 24.786], [9.526, 3.429, 12.013], [0.584, 9.501, 19.207], [1.047, 10.488, 16.535], [6.618, 4.139, 24.849], [3.775, 9.408, 22.83], [1.579, 9.206, 20.96], [6.103, 2.395, 19.435], [3.81, 4.145, 24.796], [5.188, 7.642, 23.32], [7.77, 5.89, 24.418], [8.066, 2.496, 16.118], [1.373, 7.646, 24.839], [9.026, 2.394, 22.838], [5.182, 0.644, 23.319], [7.412, 2.624, 21.047], [2.841, 0.178, 20.201], [5.481, 0.576, 21.264], [10.432, 0.646, 23.322], [5.807, 4.304, 21.129], [8.308, 8.102, 14.186], [4.411, 7.638, 19.277], [6.623, 7.641, 24.845], [4.811, 4.241, 19.3], [4.705, 0.872, 19.404], [7.77, 9.395, 24.416], [1.755, 2.197, 20.618], [2.455, 4.997, 16.55], [0.381, 0.633, 21.261], [2.52, 5.894, 24.416], [6.298, 9.393, 23.03], [2.519, 2.395, 24.424], [9.058, 4.145, 24.793], [0.931, 1.504, 18.935], [1.366, 0.643, 24.848], [3.552, 2.675, 19.89], [2.762, 7.716, 20.458], [8.2, 9.356, 19.199], [8.062, 0.634, 21.013], [9.057, 0.643, 24.794], [7.966, 7.778, 21.396], [5.457, 6.098, 18.443], [7.376, 5.996, 21.078], [6.615, 0.644, 24.845], [0.387, 7.537, 21.207], [3.808, 0.646, 24.792], [1.37, 4.147, 24.851], [10.435, 7.646, 23.317], [9.528, 0.407, 19.575], [0.347, 4.491, 13.046], [10.434, 4.143, 23.325], [5.502, 7.496, 21.026], [9.025, 5.896, 22.833], [9.062, 7.647, 24.786], [3.778, 5.891, 22.833], [2.519, 9.398, 24.414], [3.775, 2.398, 22.838], [5.182, 4.14, 23.324], [7.878, 6.38, 19.026], [6.299, 5.889, 23.034], [1.454, 5.932, 20.314], [4.521, 3.674, 17.328], [10.345, 2.273, 14.066], [8.873, 0.687, 17.613], [7.875, 7.383, 16.327], [4.239, 3.842, 14.573], [0.381, 5.219, 14.988], [7.035, 4.04, 17.966], [5.341, 8.455, 16.975], [4.762, 8.286, 15.294], [3.414, 0.922, 17.753], [7.514, 2.208, 17.767], [0.414, 3.085, 16.821], [0.638, 4.796, 16.759], [6.132, 5.401, 16.007], [0.146, 6.088, 12.031], [6.32, 8.637, 14.431], [3.631, 9.521, 14.984], [0.692, 5.641, 18.462], [7.446, 9.455, 17.206], [2.884, 8.81, 18.074], [9.107, 5.16, 16.903], [6.277, 0.859, 17.547], [8.395, 4.288, 21.008], [4.337, 4.826, 15.941], [9.84, 1.056, 15.713], [3.298, 5.481, 19.653], [8.655, 2.354, 19.293], [1.983, 10.377, 18.028], [7.514, 5.838, 17.356], [8.698, 9.732, 15.352], [3.944, 6.647, 15.198]]}, "structure_after_r2SCAN": {"cell_angstrom": [10.5, 10.5, 30.0], "elements": "O O O O Si O Si O O O O O Si O O Si Si Si O Si Si O O O Si O Si O O Si O O O Si O O O O O Si Si O O Si O O O O O Si Si O O O O O O Si Si O Si O O O Si Si O O Si O O Si O Hf Hf O O O O O O O O O O O O Hf O O Hf Hf O O O Hf Hf O O Hf O Hf Hf O Hf Hf Hf Hf O O Hf O Hf O O O O O O O O O O Hf O O O O Hf Hf Hf Hf O O O O Hf O Hf O O Hf O O O O O O O O W O W O W O O O O O Yb O O O O W Yb O O W W O O", "tags": "01001111001000010100011011110001001000001110110010001011111100011010110121211222221112211222122211121112112111222212111121112122211212222221211111111111111111111111111111111", "positions_angstrom": [[7.958, 3.794, 7.51], [6.134, 8.489, 9.927], [5.118, 6.359, 5.21], [9.864, 5.05, 5.959], [2.916, 9.694, 9.38], [0.76, 2.787, 9.573], [3.195, 4.435, 11.03], [6.429, 10.102, 11.972], [9.252, 0.925, 7.661], [0.346, 1.408, 5.528], [4.589, 3.776, 11.497], [6.62, 9.999, 7.524], [1.799, 3.466, 8.472], [5.679, 4.941, 7.298], [5.818, 0.955, 5.351], [0.52, 7.608, 11.867], [1.825, 1.175, 6.206], [6.119, 8.578, 11.554], [1.164, 7.209, 6.416], [4.845, 2.131, 5.901], [5.746, 4.946, 5.666], [6.367, 3.602, 9.551], [6.665, 2.234, 11.725], [1.703, 10.051, 6.211], [0.931, 1.302, 10.208], [4.795, 7.952, 12.312], [7.992, 6.129, 11.742], [6.904, 4.966, 11.641], [5.318, 7.782, 7.539], [0.31, 5.913, 6.99], [3.46, 8.271, 5.865], [2.055, 4.02, 12.097], [8.858, 8.914, 8.69], [5.643, 9.071, 8.473], [3.201, 8.684, 10.552], [2.117, 8.838, 8.29], [7.311, 4.863, 5.201], [4.976, 3.59, 5.149], [1.847, 2.175, 7.494], [2.095, 8.552, 6.691], [9.506, 7.519, 9.319], [9.985, 8.32, 12.877], [7.76, 0.571, 9.913], [9.296, 1.217, 6.032], [8.795, 5.904, 13.165], [2.999, 3.963, 9.454], [4.357, 10.012, 8.79], [9.771, 6.56, 8.016], [8.581, 6.552, 10.282], [6.4, 3.652, 7.982], [5.002, 7.804, 5.939], [8.697, 2.614, 5.455], [0.238, 8.019, 10.29], [8.28, 0.032, 5.482], [10.326, 0.229, 9.782], [8.732, 0.798, 12.408], [3.411, 6.062, 11.028], [8.974, 0.02, 8.966], [7.395, 0.825, 11.485], [2.019, 7.799, 12.524], [6.719, 10.214, 5.886], [3.318, 1.574, 5.628], [5.481, 2.404, 7.411], [0.79, 1.328, 11.802], [9.965, 1.854, 12.577], [8.514, 4.124, 6.013], [2.34, 0.616, 9.819], [6.064, 8.851, 5.262], [6.136, 3.636, 11.13], [7.315, 7.614, 12.167], [1.253, 4.799, 7.723], [3.344, 7.546, 11.639], [6.813, 1.865, 22.782], [7.401, 8.832, 20.621], [8.278, 1.863, 24.175], [5.96, 8.895, 19.089], [1.56, 3.542, 20.787], [1.56, 5.366, 22.786], [1.56, 8.87, 22.782], [1.562, 1.868, 22.792], [9.536, 8.878, 22.585], [4.324, 7.119, 24.541], [9.56, 3.327, 12.032], [1.006, 9.01, 19.003], [1.433, 10.018, 16.345], [7.13, 3.611, 24.604], [4.287, 8.88, 22.586], [2.038, 8.686, 20.712], [6.562, 1.851, 19.264], [4.322, 3.617, 24.552], [5.7, 7.114, 23.076], [8.282, 5.362, 24.174], [8.421, 2.054, 15.962], [1.885, 7.118, 24.594], [9.538, 1.866, 22.593], [5.694, 0.116, 23.074], [7.909, 2.119, 20.844], [3.301, -0.332, 19.989], [5.953, 0.027, 21.04], [10.944, 0.118, 23.077], [6.299, 3.788, 20.896], [8.541, 7.833, 14.107], [4.87, 7.115, 19.047], [7.135, 7.113, 24.6], [5.306, 3.709, 19.067], [5.16, 0.337, 19.199], [8.282, 8.867, 24.171], [2.252, 1.672, 20.403], [2.906, 4.531, 16.322], [0.859, 0.114, 21.037], [3.032, 5.366, 24.171], [6.809, 8.865, 22.786], [3.031, 1.867, 24.18], [9.57, 3.617, 24.548], [1.406, 1.01, 18.725], [1.878, 0.115, 24.604], [4.035, 2.159, 19.656], [3.26, 7.202, 20.274], [8.668, 8.859, 19.011], [8.535, 0.124, 20.812], [9.569, 0.115, 24.55], [8.444, 7.262, 21.2], [5.847, 5.57, 18.113], [7.865, 5.487, 20.871], [7.127, 0.116, 24.6], [0.89, 7.016, 20.989], [4.32, 0.118, 24.548], [1.882, 3.619, 24.606], [10.947, 7.118, 23.073], [9.977, -0.092, 19.374], [0.335, 4.525, 12.944], [10.946, 3.615, 23.08], [5.997, 6.965, 20.778], [9.537, 5.368, 22.589], [9.574, 7.119, 24.542], [4.29, 5.363, 22.588], [3.031, 8.87, 24.17], [4.287, 1.87, 22.594], [5.694, 3.612, 23.08], [8.214, 5.911, 18.844], [6.811, 5.361, 22.789], [1.993, 5.421, 20.161], [4.959, 3.123, 17.109], [10.487, 2.092, 14.071], [9.266, 0.216, 17.448], [8.192, 6.948, 16.14], [4.669, 3.272, 14.37], [0.702, 5.057, 14.903], [7.409, 3.565, 17.898], [5.622, 7.851, 16.882], [5.033, 7.865, 15.181], [3.89, 0.384, 17.536], [7.916, 1.728, 17.623], [0.813, 2.692, 16.616], [1.08, 4.411, 16.599], [6.635, 4.774, 15.743], [0.39, 6.011, 11.751], [6.591, 8.465, 14.441], [3.758, 9.01, 15.032], [1.182, 5.189, 18.316], [7.776, 8.986, 17.083], [3.272, 8.28, 17.91], [9.502, 4.702, 16.775], [6.668, 0.363, 17.37], [8.887, 3.776, 20.816], [4.793, 4.292, 15.721], [10.227, 0.65, 15.576], [3.808, 4.974, 19.447], [9.124, 1.878, 19.113], [2.415, 9.889, 17.822], [7.874, 5.356, 17.146], [9.011, 9.349, 15.251], [4.464, 6.122, 14.91]]}, "run_times": ["melt and quench of 2 cells with the learned potential PET-MAD, 64 runs (173 atoms): 2,274 to 6,916 s each on 4 vCPUs (AMD EPYC, Intel Xeon).", "r²SCAN relaxation in VASP, 128 runs (173 atoms): 1,358 to 14,206 s each on 16 vCPUs (AMD EPYC, Intel Xeon).", "HSE06 single point in VASP, 4 runs (173 atoms): 2,264 to 3,886 s each on 16 vCPUs (AMD EPYC, Intel Xeon)."]}